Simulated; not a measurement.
{"formula": "YScCmSbO7", "space_group": "Imma", "property": "Mössbauer parameters", "of": {"nucleus": "121Sb"}, "method": {"name": "r²SCAN", "program": "dft", "known_error": "In our tests its isomer shifts missed 16 measured ones by 0.5 mm/s on average, and its quadrupole couplings missed 83 measured ones of various elements, three of them Sb's, by 10% in the median."}, "notes": ["The parameters are for atoms at rest. Velocities are for the γ ray of 37.13 keV. The coupling is eQVzz, for the ground level's tabulated quadrupole moment Q of −543 mb (Stone, IAEA, INDC(NDS)-0833, 2021).", "The hyperfine field rests on the calculated magnetic order, leaves out its orbital and dipolar parts, and isn't given as a value. At Sb in Pd₂MnSb it was 15% too large (Phys. Rev. C 13, OSTI 7362589).", "The isomer shift is against InSb, from the density at the nucleus by a straight line that is fitted to the measured shifts of 16 sites. In our tests that line put InSb itself at +0.47 mm/s, and not at zero. How well it ranks similar crystals hasn't been tested.", "Spin–orbit coupling is left out, which can move the gradients at and beside Cm and Sb. In our tests it moved some heavy elements' by next to nothing, and Bi's in Bi₂Se₃ by over half.", "The gradients are those of the magnetic state, whose order, uneven filling of the orbitals or slight distortion can give a site a gradient or an asymmetry that the structure's symmetry forbids.", "The remaining notes are on the crystal's structure and ground state.", "Nearly all the compounds of Cm from which the hull is built are copies of like elements' compounds, so a missing competing phase is likelier than usual.", "The gap in r²SCAN is typically 20 to 30% too narrow, by our tests.", "With spin–orbit coupling a gap in r²SCAN is usually too narrow, so it needn't be nearer the real one than the gap without.", "r²SCAN can choose the wrong magnetic order, or give one to a crystal that really has none."], "structure": {"cell": {"a": 7.355, "b": 7.441, "c": 10.399}, "sites": [["Y", "4c", 0.25, 0.25, 0.25], ["Sc", "4d", 0.25, 0.25, 0.75], ["Cm", "4a", 0, 0, 0], ["Sb", "4b", 0, 0, 0.5], ["O", "4e", 0, 0.25, 0.1359], ["O", "4e", 0, 0.25, 0.4305], ["O", "4e", 0, 0.25, 0.8453], ["O", "16j", 0.1974, 0.0293, 0.6263]], "relaxed_in": "r²SCAN", "starting_structure": "a guess, made by putting other elements into another crystal's structure, with its cell estimated from like compounds, by learned potentials and a fit to DFT's volumes"}, "values": {"sites": {"Sb": {"isomer_shift_mm_per_s": 8.14, "quadrupole_coupling_mm_per_s": -4.96, "Vzz_1e21_V_per_m2": 11.3, "asymmetry": 0.31, "Vzz_axis": "at 80° to its shortest bond (to O)", "contact_hyperfine_field_T": null}}}, "ground_state": {"method": "r²SCAN", "program": "dft", "energy_above_hull_meV_per_atom": 0, "magnetic_order": "antiferromagnetic"}, "notes_on_the_results": {"notes": ["At Sb the calculation gives a contact hyperfine field of size 2.6 T.", "By Löwdin's projections, Sb's valence shell holds 0.98 s and 1.78 p electrons, of which the p orbital along the axis of Vzz holds 0.59 electrons, and the two across it 0.60 each on average. These counts move charge from anions to cations, so they compare only between sites with like neighbours, and to about 0.03 electron. In our tests an imbalance of under 0.2 electron followed the gradient poorly. In a few test crystals an s electron was worth about −19 mm/s of shift, and a p electron +1."]}, "run_times": {"this_property": ["r²SCAN single point with electric field gradients (22 atoms, 5×5×5 k-mesh, spin-polarised): 23 s on 16 vCPUs (AMD EPYC).", "r²SCAN single point (22 atoms, 5×5×5 k-mesh, spin-polarised): 33 s on 16 vCPUs (AMD EPYC).", "Together these used 15 vCPU-minutes."]}}